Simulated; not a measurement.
{"formula": "Th2Co7", "space_group": "P6_3/mmc", "property": "Bader charges", "method": {"name": "r²SCAN, with Bader's analysis of the density", "program": "our DFT code", "known_error": "In our tests on over 100 crystals, our DFT code's and VASP's mean charges of an element differed by 0.01 e in the median, and by about 0.3 e at most, in perchlorates, where our DFT code's match a calculation with all the electrons."}, "notes": ["Sites are numbered by element in the order of the structure's list, and are given only where an element's atoms differ by 0.05 e or more.", "A Bader charge is not an oxidation state: in a salt it's usually smaller, and in an alloy it also counts how the atoms share the space.", "Our own script averages the atoms' charges, and gives any maximum of the density on a bond between two like atoms of a non-metal or metalloid to those atoms.", "Electrons between the atoms, as in an electride, count as an atom's unless the density has a maximum there.", "The values leave out spin–orbit coupling.", "The remaining notes are on the crystal's structure and ground state.", "r²SCAN puts the magnetic metals Cr, Fe and Co too low in energy beside many of their compounds, so one that has been made can seem unstable, most of all where that element is among its competing phases.", "r²SCAN can give a metal moments that are too large, or that the real one lacks, and can choose the wrong order."], "caution": "The crystal's structure or ground state is in some doubt; see the notes after the results.", "values": {"mean_charges_e": {"Th": 1.39, "Co": -0.4}, "charges_of_unlike_sites_e": {"Th1": 1.23, "Th2": 1.55, "Co1": -0.6, "Co2": -0.33, "Co3": -0.33, "Co4": -0.35, "Co5": -0.43}, "mean_basin_volumes_Å3": {"Th": 20.4, "Co": 13.1}}, "structure": {"cell": {"a": 4.915, "c": 25.343}, "sites": [["Th", "4f", "1/3", "2/3", 0.0311], ["Th", "4f", "1/3", "2/3", 0.1756], ["Co", "2a", 0, 0, 0], ["Co", "4e", 0, 0, 0.1681], ["Co", "4f", "1/3", "2/3", 0.6672], ["Co", "6h", 0.8334, 0.6668, 0.25], ["Co", "12k", 0.1658, 0.3316, 0.5891]], "relaxed_in": "r²SCAN", "starting_structure": "a calculated one from the Materials Project"}, "ground_state": {"method": "r²SCAN", "program": "our DFT code", "energy_above_hull_meV_per_atom": 53, "magnetic_order": "ferromagnetic", "kind_of_order_is_decided_in_this_method": false}, "notes_on_the_results": {"notes": ["The remaining notes are on the crystal's structure and ground state.", "The magnetic order is undecided, since the lowest states are too close to rank with confidence."]}, "run_times": {"this_property": ["Our DFT code, r²SCAN single point with Bader charges (36 atoms, 200 k-points, spin-polarised): 4.3 min on 16 vCPUs (Intel Xeon)."]}}